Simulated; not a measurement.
{"formula": "La2O2(CO3)", "space_group": "C2/c", "property": "Bader charges", "method": {"name": "r²SCAN, with Bader's analysis of the density", "program": "our DFT code", "known_error": "In our tests on over 100 crystals, our DFT code's and VASP's mean charges of an element differed by 0.01 e in the median, and by about 0.3 e at most, in perchlorates, where our DFT code's match a calculation with all the electrons."}, "notes": ["Sites are numbered by element in the order of the structure's list, and are given only where an element's atoms differ by 0.05 e or more.", "A Bader charge is not an oxidation state: in a salt it's usually smaller, and in an alloy it also counts how the atoms share the space.", "Our own script averages the atoms' charges, and gives any maximum of the density on a bond between two like atoms of a non-metal or metalloid to those atoms.", "The remaining notes are on the crystal's structure and ground state.", "The gap in r²SCAN is typically 20 to 30% too narrow, by our tests."], "structure": {"cell": {"a": 12.234, "b": 7.064, "c": 16.494, "beta": 104.3}, "sites": [["La", "8f", 0.0518, 0.0871, 0.4051], ["La", "8f", 0.1136, 0.4185, 0.5969], ["La", "8f", 0.2164, 0.419, 0.9055], ["C", "4e", 0, 0.804, 0.25], ["C", "8f", 0.1931, 0.223, 0.2498], ["O", "4e", 0, 0.9851, 0.25], ["O", "8f", 0.0235, 0.2838, 0.8205], ["O", "8f", 0.0667, 0.4157, 0.4475], ["O", "8f", 0.103, 0.0815, 0.559], ["O", "8f", 0.1248, 0.2682, 0.1799], ["O", "8f", 0.1743, 0.2658, 0.321], ["O", "8f", 0.2168, 0.3677, 0.7514], ["O", "8f", 0.2296, 0.0844, 0.9408]], "relaxed_in": "r²SCAN", "starting_structure": "a calculated one from the Materials Project"}, "values": {"mean_charges_e": {"La": 2.18, "C": 2.38, "O": -1.35}, "charges_of_unlike_sites_e": {"O1": -1.31, "O2": -1.34, "O3": -1.36, "O4": -1.39, "O5": -1.34, "O6": -1.34, "O7": -1.31, "O8": -1.39}, "mean_basin_volumes_Å3": {"La": 18.6, "C": 3.0, "O": 14.9}}, "ground_state": {"method": "r²SCAN", "program": "our DFT code", "energy_above_hull_meV_per_atom": 0, "magnetic_order": "none"}, "run_times": {"this_property": ["Our DFT code, r²SCAN single point with Bader charges (48 atoms, 64 k-points): 42 s on 16 vCPUs (AMD EPYC)."]}}